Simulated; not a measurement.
{"formula": "La4Co2Ag5", "space_group": "P2/m", "property": "plasma frequency and Fermi velocity", "method": {"name": "r²SCAN", "program": "The DFT code and BoltzTraP2 26.3.1", "known_error": "In our tests on 28 metals, its plasma frequencies missed the measured ones by 13% in the median and were mostly too high, most of all in the magnets Fe and FeSn, at 1.7 and 2.6 times the measured."}, "notes": ["BoltzTraP2 interpolated the bands from 1584 irreducible k-points. The sums over the Fermi surface are at 300 K, without spin–orbit coupling. The plasma frequency is Drude's, unscreened. All electrons are taken to have one mean free path λ, which isn't calculated. Correlations that make electrons heavier are left out.", "These are the figures of the magnetic order that is given, and can change much with that order.", "The remaining notes are on the crystal's structure and ground state.", "r²SCAN puts the magnetic metals Cr, Fe and Co too low in energy beside many of their compounds, so one that has been made can seem unstable, most of all where that element is among its competing phases.", "r²SCAN can give a metal moments that are too large, or that the real one lacks, and can choose the wrong order."], "caution": "The crystal's structure or ground state is in some doubt; see the notes after the results.", "structure": {"cell": {"a": 7.448, "b": 4.067, "c": 8.718, "beta": 93.34}, "sites": [["La", "2m", 0.2668, 0, 0.592], ["La", "2m", 0.2989, 0, 0.1527], ["Co", "2n", 0.4376, 0.5, 0.3784], ["Ag", "1b", 0, 0.5, 0], ["Ag", "2n", 0.0596, 0.5, 0.3382], ["Ag", "2n", 0.3488, 0.5, 0.8712]], "relaxed_in": "r²SCAN", "starting_structure": "a calculated one from the Alexandria database"}, "values": {"plasma_frequency_eV": 2.58, "rms_fermi_velocity_1e5_m_per_s": 2.91, "resistivity_times_mean_free_path_1e-16_ohm_m2": 24.3, "lowest_plasma_frequency_eV": 2.21, "highest_plasma_frequency_eV": 2.96, "resistivity_times_mean_free_path_along_best_axis_1e-16_ohm_m2": 19.6, "resistivity_times_mean_free_path_along_worst_axis_1e-16_ohm_m2": 29.9, "spin_polarisation_of_current_percent": 41}, "ground_state": {"method": "r²SCAN", "program": "dft", "energy_above_hull_meV_per_atom": 97, "magnetic_order": "ferromagnetic", "kind_of_order_is_decided_in_this_method": false}, "notes_on_the_results": {"notes": ["The plasma frequency is 2.96 eV along b, 2.53 at 2° from [10−1] and 2.21 at 11° from [101], with a root mean square of 2.58.", "The resistivity times λ is 19.6 × 10⁻¹⁶ Ω m² along b, 25.8 at 11° from [10−1] and 29.9 at 2° from [101], with a harmonic mean of 24.3.", "The mean plasma frequency is 2.17 eV for the majority spin and 1.40 eV for the minority spin, which add in squares. In these sums the two spins have 0.29 and 0.43 states per eV and atom, with root-mean-square velocities of 3.87 and 2.04 × 10⁵ m/s. With one relaxation time, the current's spin polarisation is 41%, in favour of the majority spin.", "The remaining notes are on the crystal's structure and ground state.", "The magnetic order is undecided, since the lowest states are too close to rank with confidence."]}, "run_times": {"this_property": ["r²SCAN single point with band energies, 11 runs (11 atoms, 360 k-points, spin-polarised): from 33 s (bands at 292 k-points) to 2.4 min (bands at 320 k-points) on 16 vCPUs, summing to 18 min.", "BoltzTraP2, band interpolation and Boltzmann transport, 4 runs (11 atoms): from 4 s (17 bands, 84 irreducible k-points) to 13 s (18 bands, 1,584 irreducible k-points) on 4 vCPUs (Intel Xeon), summing to 27 s.", "Together these used 5.0 vCPU-hours."]}}